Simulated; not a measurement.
{"material": "amorphous SiO₂/largely crystalline HfO₂ with an oxide layer of 75% Po and 25% La", "family": "dipole layers between amorphous silica and largely crystalline hafnia", "design": {"dopant": "La", "codopant": "Po", "share": 75}, "added_cations_1e14_per_cm2": {"La": 1.81, "Po": 5.44}, "method": "Learned potentials made this structure. NEP89 quenched the two films, and PET-MAD relaxed them, and then, with every mass set to 25 u, melted the middle of the stack at 5000 K, held it at 3200 K for 4.5 ps, cooled it to 1400 K in 9 ps and then to 100 K, and relaxed it. r²SCAN at 500 eV (PAW, Γ point, dipole correction) then relaxed it for up to 12 steps, towards 0.12 eV/Å. Atoms tagged 0 stayed where the potentials put them, and those tagged 2 moved as one body. The undoped stacks' and crystalline oxides' values were calculated beforehand in the DFT code, with the same PAW files. A threshold shift is the vacuum step of a blank, which is the same stack with a layer of HfO₂, less this stack's.", "check_against_measurements": "This method missed its check: for six elements, differences between mean shifts were 0.32 V off, where 0.25 was allowed and predicting no change gives 0.44. That supports a large change's direction, and not its size. The other quantities are unchecked. No measured shift was compared for Po.", "limits": "There is no silicon channel, gate metal or fixed charge, and the layer was put at the interface by hand. The potentials have no explicit long-range electrostatics. PET-MAD's energies favour large dipoles more than r²SCAN's do, so it probably exaggerates differences between layers. The slab's free faces can set its gap. The melt's height is fixed by an assumed volume for each oxide, which the added thickness mostly repeats.", "note": "This is one small glass. Its step scatters from glass to glass by 0.6 to 1.2 V, depending on the layer, so only the mean of many is a prediction. A state's shares are as the DFT code divides it among the atoms, and another division would give other shares.", "zero_of_the_shifts": "The blank only adds HfO₂ to HfO₂, which should shift nothing, yet its vacuum step lies 0.26 ± 0.05 V from that of the stack with no layer, for an unknown cause. So the zero of these shifts is unsure by about that much, and those from the blank were mostly more negative than the measured ones.", "threshold_shift_of_all_cells_V": {"mean": -0.697, "standard_error": 0.066, "cells": 127, "mean_from_the_stack_with_no_layer": -0.438}, "r2SCAN": {"vacuum_step_hafnia_less_silica_eV": 1.063, "slab_gap_eV": 2.953, "highest_filled_state_shares": {"Si": 0.0, "O": 0.94, "Hf": 0.06, "Po": 0.0, "La": 0.0}, "lowest_empty_state_shares": {"Si": 0.01, "O": 0.49, "Hf": 0.03, "Po": 0.46, "La": 0.01}, "threshold_shift_V": -1.46, "largest_force_left_eV_per_angstrom": 0.312, "dopants": {"La": {"effective_coordination_number": 5.06, "oxygen_bond_angstrom": 2.434, "share_of_its_oxygens_on_Si": 0.5, "share_of_its_oxygens_on_Hf": 0.42}, "Po": {"effective_coordination_number": 3.81, "oxygen_bond_angstrom": 2.091, "share_of_its_oxygens_on_Si": 0.16, "share_of_its_oxygens_on_Hf": 0.58}}, "Si_O_Si_bridges": 42, "oxygens_on_one_Si": 12, "O_O_bonds": 0}, "structure_from_the_learned_potentials": {"cell_angstrom": [10.5, 10.5, 31.0], "elements": "Si O O Si Si Si Si O O Si Si O Si O O O O O O Si O O Si O O O O Si O Si O Si O O O O O O Si O O O Si O Si O Si Si O Si O Si Si O O Si O O O O O O O Si O Si O O O O O O O O O O Hf O O O O O O Hf Hf O Hf Hf Hf Hf O Hf O O Hf Hf Hf O O O O O O Hf Hf O O O O O O O Hf O O Hf O O O O O Hf O Hf O O O O O O O Hf O Hf O Hf Hf O O O Hf O Hf Hf O O Po Po O O Po La Po Po O O O O O O O O Po O O La O", "tags": "11100111110010101000110110011010100010101011100001110010100110110111010111121121121111111211121121112122112111212211122121112212122112112111221111111111111111111111111", "positions_angstrom": [[9.218, 10.197, 11.14], [4.381, 4.211, 10.941], [3.992, 7.479, 11.515], [3.596, 3.694, 6.735], [5.059, 10.08, 8.555], [9.174, 5.248, 10.765], [1.535, 2.163, 18.301], [6.382, 3.302, 12.658], [10.283, 10.017, 12.371], [2.524, 6.929, 11.837], [6.963, 6.134, 8.323], [6.933, 4.547, 8.613], [1.342, 9.586, 12.396], [4.485, 0.013, 5.345], [7.954, 1.944, 14.558], [4.47, 0.942, 7.859], [1.69, 3.007, 11.691], [0.477, 1.61, 8.002], [4.698, 9.013, 7.407], [1.615, 8.083, 7.194], [4.504, 4.824, 13.566], [9.964, 5.852, 9.492], [4.222, 6.594, 6.688], [10.443, 4.681, 11.617], [8.322, 3.866, 10.608], [10.227, 4.294, 7.344], [6.672, 10.283, 8.722], [4.82, 8.887, 11.515], [3.977, 2.283, 12.626], [5.058, 1.201, 6.342], [8.702, 8.731, 10.696], [3.952, 9.093, 5.944], [10.068, 0.166, 9.84], [4.401, 7.62, 5.407], [2.312, 8.982, 5.985], [0.42, 6.954, 7.122], [2.303, 6.348, 13.346], [8.428, 6.353, 7.62], [4.399, 3.124, 9.711], [5.656, 6.439, 7.43], [2.125, 0.377, 11.804], [4.059, 3.789, 8.283], [2.808, 1.803, 11.608], [3.39, 1.913, 10.094], [7.276, 3.264, 9.496], [4.502, 2.638, 5.891], [7.608, 0.792, 7.823], [0.862, 3.185, 7.819], [8.03, 2.126, 8.694], [7.54, 7.672, 10.938], [1.746, 9.184, 13.894], [1.373, 4.312, 10.782], [9.959, 5.845, 7.861], [2.048, 3.235, 6.719], [1.5, 8.19, 11.544], [10.395, 0.1, 8.256], [6.88, 7.067, 9.606], [1.39, 3.783, 9.246], [3.802, 5.15, 6.087], [4.576, 9.599, 10.028], [2.924, 1.168, 14.801], [8.996, 0.065, 7.394], [2.962, 2.917, 18.644], [4.842, 3.676, 12.442], [0.916, 9.347, 7.995], [1.838, 2.263, 15.263], [5.9, 2.534, 9.863], [6.363, 8.4, 11.705], [6.688, 1.162, 6.507], [2.148, 5.712, 10.821], [2.917, 7.122, 7.603], [8.337, 6.359, 11.592], [0.424, 6.24, 18.345], [9.153, 2.484, 21.064], [5.76, 6.496, 18.899], [6.805, 0.138, 25.655], [5.994, 0.282, 17.472], [8.854, 1.707, 18.395], [8.734, 5.915, 24.015], [0.452, 5.822, 20.743], [4.038, 2.424, 21.507], [9.999, 3.874, 23.274], [3.158, 5.722, 18.18], [3.208, 5.474, 15.087], [10.322, 7.598, 19.997], [4.407, 8.401, 19.948], [4.134, 7.487, 18.071], [5.081, 6.633, 21.099], [0.278, 2.248, 22.149], [5.332, 5.715, 24.525], [6.323, 1.592, 20.807], [5.628, 2.197, 22.776], [3.882, 10.234, 21.659], [3.645, 9.306, 24.483], [5.783, 9.92, 20.849], [10.433, 5.794, 22.736], [7.671, 7.493, 23.309], [5.173, 8.968, 17.057], [10.025, 8.682, 18.193], [7.85, 10.06, 16.904], [6.717, 4.716, 25.499], [1.502, 3.471, 21.067], [0.437, 7.416, 23.779], [5.565, 9.757, 24.465], [2.496, 9.887, 20.129], [6.534, 8.231, 21.618], [7.478, 2.581, 23.565], [6.251, 5.959, 22.683], [5.538, 0.658, 15.515], [3.846, 7.385, 22.369], [2.056, 2.378, 23.4], [5.957, 4.016, 19.918], [2.809, 0.45, 23.227], [6.13, 7.785, 24.635], [1.153, 2.029, 16.728], [6.278, 4.809, 18.021], [7.004, 10.061, 19.235], [6.45, 0.17, 22.848], [4.69, 4.002, 23.502], [1.425, 0.715, 18.98], [3.578, 6.446, 25.027], [2.932, 3.966, 22.442], [2.277, 8.34, 18.587], [8.934, 10.286, 18.754], [8.613, 9.172, 23.926], [9.957, 0.706, 23.37], [9.236, 7.366, 21.792], [8.969, 2.302, 25.604], [5.087, 5.165, 16.18], [1.905, 5.541, 22.992], [4.525, 1.192, 24.051], [7.81, 2.743, 19.733], [6.072, 2.398, 17.997], [8.247, 0.83, 24.486], [1.268, 8.477, 20.998], [10.292, 9.304, 22.606], [8.371, 3.957, 24.7], [4.481, 0.435, 19.116], [9.459, 9.603, 20.585], [3.559, 5.18, 20.783], [2.528, 7.574, 23.783], [1.523, 9.505, 23.531], [4.664, 2.437, 19.599], [1.853, 4.919, 19.494], [9.088, 4.768, 14.226], [0.928, 5.683, 15.458], [6.518, 0.828, 13.693], [3.421, 9.724, 15.034], [0.601, 2.361, 14.265], [1.968, 9.828, 16.472], [6.664, 4.894, 14.687], [9.405, 2.542, 12.918], [7.462, 8.26, 15.657], [1.105, 7.952, 16.896], [9.438, 7.642, 15.304], [8.18, 4.439, 18.724], [6.705, 6.823, 14.163], [7.518, 9.498, 14.088], [3.185, 7.333, 16.071], [2.63, 3.667, 15.406], [4.495, 9.833, 12.758], [7.638, 5.332, 16.521], [10.322, 6.371, 13.907], [8.198, 0.806, 11.679], [1.418, 0.544, 21.555], [9.776, 4.292, 16.963], [0.586, 3.462, 18.667]]}, "structure_after_r2SCAN": {"cell_angstrom": [10.5, 10.5, 31.0], "elements": "Si O O Si Si Si Si O O Si Si O Si O O O O O O Si O O Si O O O O Si O Si O Si O O O O O O Si O O O Si O Si O Si Si O Si O Si Si O O Si O O O O O O O Si O Si O O O O O O O O O O Hf O O O O O O Hf Hf O Hf Hf Hf Hf O Hf O O Hf Hf Hf O O O O O O Hf Hf O O O O O O O Hf O O Hf O O O O O Hf O Hf O O O O O O O Hf O Hf O Hf Hf O O O Hf O Hf Hf O O Po Po O O Po La Po Po O O O O O O O O Po O O La O", "tags": "11100111110010101000110110011010100010101011100001110010100110110111010111121121121111111211121121112122112111212211122121112212122112112111221111111111111111111111111", "positions_angstrom": [[9.218, 10.216, 11.129], [4.426, 4.191, 10.963], [4.042, 7.416, 11.457], [3.596, 3.694, 6.735], [5.059, 10.08, 8.555], [9.195, 5.257, 10.773], [1.582, 2.058, 18.408], [6.45, 3.324, 12.671], [10.283, 9.893, 12.322], [2.571, 6.879, 11.808], [6.963, 6.134, 8.323], [6.933, 4.547, 8.613], [1.348, 9.515, 12.305], [4.485, 0.013, 5.345], [7.747, 1.913, 14.718], [4.47, 0.942, 7.859], [1.719, 2.978, 11.74], [0.477, 1.61, 8.002], [4.698, 9.013, 7.407], [1.615, 8.083, 7.194], [4.503, 4.751, 13.598], [9.971, 5.854, 9.491], [4.222, 6.594, 6.688], [10.444, 4.645, 11.615], [8.31, 3.892, 10.609], [10.227, 4.294, 7.344], [6.672, 10.283, 8.722], [4.825, 8.85, 11.523], [4.051, 2.223, 12.612], [5.058, 1.201, 6.342], [8.653, 8.784, 10.616], [3.952, 9.093, 5.944], [10.082, 0.183, 9.836], [4.401, 7.62, 5.407], [2.312, 8.982, 5.985], [0.42, 6.954, 7.122], [2.361, 6.344, 13.326], [8.428, 6.353, 7.62], [4.405, 3.125, 9.716], [5.656, 6.439, 7.43], [2.129, 0.338, 11.772], [4.059, 3.789, 8.283], [2.833, 1.768, 11.623], [3.391, 1.918, 10.1], [7.277, 3.266, 9.497], [4.502, 2.638, 5.891], [7.608, 0.792, 7.823], [0.862, 3.185, 7.819], [8.03, 2.126, 8.694], [7.543, 7.691, 10.921], [1.703, 9.045, 13.803], [1.371, 4.261, 10.805], [9.959, 5.845, 7.861], [2.048, 3.235, 6.719], [1.562, 8.138, 11.444], [10.395, 0.1, 8.256], [6.868, 7.06, 9.608], [1.39, 3.783, 9.246], [3.802, 5.15, 6.087], [4.595, 9.59, 10.036], [2.507, 1.124, 14.566], [8.996, 0.065, 7.394], [2.986, 2.831, 18.798], [4.902, 3.646, 12.458], [0.916, 9.347, 7.995], [1.679, 2.319, 15.295], [5.903, 2.522, 9.848], [6.381, 8.391, 11.738], [6.688, 1.162, 6.507], [2.176, 5.643, 10.824], [2.917, 7.122, 7.603], [8.371, 6.398, 11.58], [0.412, 6.091, 18.442], [9.176, 2.404, 21.241], [5.782, 6.302, 18.951], [6.824, -0.09, 25.784], [5.921, 0.217, 17.627], [8.838, 1.494, 18.644], [8.754, 5.686, 24.144], [0.458, 5.642, 20.873], [4.047, 2.178, 21.662], [10.018, 3.646, 23.402], [3.111, 5.687, 18.382], [3.163, 5.456, 15.062], [10.273, 7.4, 20.127], [4.456, 8.214, 20.028], [4.173, 7.339, 18.137], [5.091, 6.416, 21.202], [0.302, 2.034, 22.306], [5.352, 5.486, 24.653], [6.354, 1.423, 20.916], [5.645, 1.984, 22.931], [3.901, 10.013, 21.77], [3.665, 9.078, 24.612], [5.8, 9.7, 21.0], [10.451, 5.566, 22.878], [7.691, 7.264, 23.437], [5.325, 8.785, 17.05], [9.951, 8.496, 18.296], [7.783, 10.078, 17.009], [6.737, 4.488, 25.627], [1.511, 3.259, 21.202], [0.457, 7.187, 23.908], [5.584, 9.529, 24.593], [2.514, 9.747, 20.225], [6.534, 8.011, 21.743], [7.498, 2.353, 23.694], [6.249, 5.738, 22.786], [5.286, 0.674, 15.686], [3.829, 7.156, 22.446], [2.076, 2.149, 23.528], [5.992, 3.883, 20.048], [2.829, 0.221, 23.356], [6.15, 7.557, 24.764], [1.272, 1.939, 16.824], [6.307, 4.598, 18.098], [6.926, 9.814, 19.324], [6.47, -0.058, 22.976], [4.71, 3.773, 23.63], [1.487, 0.611, 19.079], [3.598, 6.218, 25.155], [2.948, 3.742, 22.592], [2.378, 8.366, 18.573], [8.861, 10.084, 18.921], [8.633, 8.944, 24.055], [9.977, 0.478, 23.499], [9.244, 7.156, 21.931], [8.989, 2.073, 25.733], [5.048, 5.071, 16.271], [1.925, 5.312, 23.121], [4.545, 0.964, 24.18], [7.848, 2.616, 19.92], [6.04, 2.297, 18.099], [8.266, 0.602, 24.614], [1.258, 8.293, 21.014], [10.306, 9.077, 22.756], [8.391, 3.729, 24.828], [4.459, 0.328, 19.202], [9.417, 9.41, 20.733], [3.601, 4.901, 20.913], [2.548, 7.345, 23.911], [1.543, 9.276, 23.66], [4.671, 2.328, 19.786], [1.864, 4.738, 19.669], [8.967, 4.923, 14.155], [0.908, 5.69, 15.458], [6.341, 0.73, 13.938], [3.152, 9.761, 15.048], [0.284, 2.67, 14.58], [1.693, 9.74, 16.412], [6.591, 4.938, 14.788], [9.115, 2.636, 13.051], [7.358, 8.238, 15.945], [1.089, 7.795, 17.055], [9.426, 7.63, 15.384], [8.206, 4.254, 18.788], [6.483, 6.898, 14.453], [7.279, 9.446, 14.348], [3.164, 7.231, 16.143], [2.618, 3.629, 15.4], [4.437, 9.745, 12.784], [7.641, 5.168, 16.586], [10.258, 6.456, 13.995], [8.24, 0.826, 11.722], [1.438, 0.331, 21.673], [9.835, 4.228, 17.033], [0.59, 3.327, 18.76]]}, "run_times": ["melt and quench of 2 cells with the learned potential PET-MAD, 64 runs (167 atoms): 2,121 to 5,614 s each on 4 vCPUs (AMD EPYC, Intel Xeon).", "r²SCAN relaxation, 128 runs (167 atoms): 525 to 2,650 s each on 16 vCPUs (AMD EPYC, Intel Xeon).", "HSE06 single point, 4 runs (167 atoms): 605 to 1,013 s each on 16 vCPUs (AMD EPYC)."]}